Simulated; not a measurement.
{"formula": "Nb5Fe4P4", "space_group": "I4/m", "property": "orbital make-up of the electronic states", "method": {"name": "r²SCAN, with Löwdin's projections of the states", "program": "our DFT code", "known_error": "In our tests on 61 crystals, our DFT code and VASP agreed within 0.05 eV on a centre and 1 point on a share nine times in ten, but another choice of orbitals often changes a share by 10 to 60% of itself, and typically moves a centre by 0.1 eV, or by 0.3 for an early metal's d and 0.7 for a metal's p."}, "notes": ["Our DFT code projects the states on free atoms' orbitals, made orthogonal by Löwdin's method, and our own script averages over energy, so counts and shares are approximate.", "A shell's centre is the mean energy of the middle 80% of its filled states, over all its element's atoms, and its marks are the means around their 10% and 90% points. Its count includes its share of the bonds, so a formally empty shell has one too.", "Energies are from the Fermi level, and states are counted down to −12 eV, or −17 for Nb 4d and P 3p. A shell may have gaps between its marks, so its centre is a mean and needn't be a level. Weight in a distant band can pull a mark far out, and the centre too.", "Densities of states are of both spins, and are converged to about 5%, except beside narrow peaks and in dips. Those at the Fermi level are averaged over about 0.1 eV, so beside a steep edge they take in its tail.", "The rest of the states lies in shells that aren't named, such as most elements' outer s, or in no orbital, as between the atoms. Most metals' empty p shells aren't projected on, so their neighbours' counts and shares take in part of that weight.", "The remaining notes are on the crystal's structure and ground state.", "r²SCAN puts the magnetic metals Cr, Fe and Co too low in energy beside many of their compounds, so one that has been made can seem unstable, most of all where that element is among its competing phases.", "r²SCAN can give a metal moments that are too large, or that the real one lacks, and can choose the wrong order."], "structure": {"cell": {"a": 10.091, "c": 3.487}, "sites": [["Nb", "2a", 0, 0, 0], ["Nb", "8h", 0.3035, 0.3696, 0], ["Fe", "8h", 0.103, 0.5814, 0], ["P", "8h", 0.0569, 0.2533, 0]], "relaxed_in": "r²SCAN", "starting_structure": "a calculated one from the Open Quantum Materials Database"}, "values": {"filled_shells": {"Nb 4d": {"electrons_per_atom": 4.4, "centre_eV": -3.06, "lower_mark_eV": -7.4, "upper_mark_eV": -0.8}, "Fe 3d": {"electrons_per_atom": 6.8, "centre_eV": -2.81, "lower_mark_eV": -5.3, "upper_mark_eV": -0.8}, "P 3p": {"electrons_per_atom": 3.6, "centre_eV": -5.48, "lower_mark_eV": -7.2, "upper_mark_eV": -2.7}}, "states_at_the_fermi_level_per_eV_per_atom": 0.48, "mean_states_per_eV_per_atom_in_ranges_from_the_fermi_level": {"−1.5 to 0 eV": 0.61, "−0.3 to 0 eV": 0.57, "0 to 0.3 eV": 0.45, "0 to 1.5 eV": 0.71}, "shares_at_the_fermi_level_percent": {"Fe 3d": 51, "Nb 4d": 39, "P 3p": 4, "the rest": 6}, "states_at_the_fermi_level_per_eV_per_atom_of_its_element": {"Nb 4d": 0.49, "Fe 3d": 0.8, "P 3p": 0.058}}, "ground_state": {"method": "r²SCAN", "program": "our DFT code", "energy_above_hull_meV_per_atom": 1, "magnetic_order": "antiferromagnetic"}, "notes_on_the_results": {"notes": ["Within 1.5 eV of the Fermi level the density of states, per eV and atom and averaged over about 0.1 eV, is highest (0.96) at the upper end of that range. Within 1.5 eV of the Fermi level it is lowest (0.41) at +0.20 eV."]}, "run_times": {"this_property": ["Our DFT code, r²SCAN single point with density of states (26 atoms, 160 k-points, 931-point k-mesh for the density of states, spin-polarised): 2.4 min on 16 vCPUs (AMD EPYC)."]}}